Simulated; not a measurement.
{"formula": "Y3Pd2Au3", "space_group": "P-62m", "property": "optical response and colour of a metal", "method": {"name": "r²SCAN", "program": "dft", "known_error": "In our tests on 21 metals, its reflectance near 633 nm missed the measured one by 4 percentage points in the median, but by 19 to 28 in copper, TiN and AuAl₂, and in an earlier test by 38 in VN."}, "notes": ["The spectrum is that of independent particles, without local fields or spin–orbit coupling. The free electrons' damping isn't calculated, but taken as 0.1 eV. The transitions between bands are smeared by 0.1 eV, and their lifetimes, which would smooth peaks and dips, are left out.", "A reflectance is a flat surface's at normal incidence, and the colour is that of its mirror reflection in daylight. They and ε are means over polarisations. The film is free-standing and has that mean ε, and the sunlight is AM1.5G. The sphere is far smaller than the wavelength, and a value for a range is a mean over photon energy. The dip is the lowest clear local minimum from 390 to 750 nm, and its place is only rough.", "r²SCAN puts the filled d bands of Au too high, so any transitions from them begin too low, in a true metal by some tenths of an eV.", "The lowest plasmon is taken as the first energy at which ε₁ rises through zero with an ε₂ under 2, or under 5 if that zero is sharp. The strongest peak of energy loss can lie far higher. Over 8 eV ε₁ often grazes zero, so the plasmon can be many eV wide, and another zero could have counted. Its energy hasn't been tested against measurement."], "values": {"unscreened_plasma_energy_of_free_electrons_eV": 3.85, "least_unscreened_plasma_energy_over_polarisations_eV": 3.67, "polarisation_of_plasmon_and_onset": "none, as they are those of the mean ε", "lowest_plasmon_eV": 11.39, "interband_onset_eV": null, "reflectance_percent": {"450 nm": 46, "550 nm": 42, "633 nm": 54, "650 nm": 55}, "permittivity_at_633_nm": {"ε1": -4.6, "ε2": 11}, "dip_in_reflectance": {"wavelength_nm": 530, "reflectance_percent": 42}, "interband_ε2": {"0.5 eV": 100, "0.75 eV": 37, "1 eV": 28, "1.25 eV": 23, "1.5 eV": 16, "2 eV": 10, "3 eV": 9.3, "5 eV": 6.5}, "plasmonic_quality_−ε1/ε2_at_633_nm": 0.41, "colour_CIELAB": {"L*": 72, "a*": 8, "b*": -1, "C*": 8}, "sunlight_absorbed_by_an_opaque_piece_percent": 41, "daylight_through_a_10_nm_film_percent": 39, "width_of_hyperbolic_range_eV": 0.0, "absorption_of_a_small_sphere_in_water_um2_per_um3": {"400 to 700 nm": 22, "700 to 1350 nm": 6.8}, "mean_interband_ε2_from_800_to_2500_nm": 35}, "structure": {"cell": {"a": 7.307, "c": 3.676}, "sites": [["Y", "3f", 0.3902, 0, 0], ["Pd", "2d", "1/3", "2/3", 0.5], ["Au", "3g", 0.764, 0, 0.5]], "relaxed_in": "r²SCAN", "starting_structure": "a calculated one from the Alexandria database"}, "ground_state": {"method": "r²SCAN", "program": "dft", "energy_above_hull_meV_per_atom": 14, "magnetic_order": "none"}, "notes_on_the_results": {"notes": ["The free electrons' plasma energy is 3.85 eV (3.9 across c and 3.7 along c). The mean ε₁ first rises through zero at 2.28 eV, but with an ε₂ of 10 that is too damped to count as a plasmon. The lowest zero that is sharp, or has little loss, is the plasmon at 11.39 eV.", "Up to 8 eV, the mean ε₂ of the transitions between bands has a local peak of 13 at 2.8 eV. It is already over 1 at 0.3 eV, the lowest energy that is looked at, so no onset is given. A clear window, in which it stays under 1 just above the plasmon, is looked for only where the plasmon lies under 5 eV.", "At 633 nm, depending on the polarisation, it reflects 56% across c and 49% along c, a contrast of 8 points by the unrounded values.", "Between 0.5 and 5 eV, a small sphere of it in water absorbs with its most prominent peak at 2.08 eV, where its cross-section for each volume is 23 μm² per μm³ and ε is −1.4 + 6.8i for the polarisation that absorbs most. By 5 eV that cross-section has risen further, to 61. The sphere's plasmon needs ε₁ near −3.5 and a small ε₂.", "From 2.71 eV to 3.99 eV, ε₁ is negative for one polarisation and positive for another, and that is the widest of several such stretches. But to count as hyperbolic it has to be larger in size than ε₂ in both, and no such range is 0.05 eV wide. Within that stretch it comes nearest at 3.07 eV, where ε is −3.0 + 8.8i across c and 2.8 + 8.3i along c."]}, "run_times": {"this_property": ["r²SCAN single point with independent-particle optics (8 atoms, 432 k-points, 74 empty bands, k·p interpolation between the k-points): 46 min on 4 vCPUs (AMD EPYC)."]}}